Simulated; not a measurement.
{"formula": "Sc6Fe2Ir", "space_group": "Immm", "property": "orbital make-up of the electronic states", "method": {"name": "r²SCAN, with Löwdin's projections of the states", "program": "our DFT code", "known_error": "In our tests on 61 crystals, our DFT code and VASP agreed within 0.05 eV on a centre and 1 point on a share nine times in ten, but another choice of orbitals often changes a share by 10 to 60% of itself, and typically moves a centre by 0.1 eV, or by 0.3 for an early metal's d and 0.7 for a metal's p."}, "notes": ["Our DFT code projects the states on free atoms' orbitals, made orthogonal by Löwdin's method, and our own script averages over energy, so counts and shares are approximate.", "A shell's centre is the mean energy of the middle 80% of its filled states, over all its element's atoms, and its marks are the means around their 10% and 90% points. Its count includes its share of the bonds, so a formally empty shell has one too.", "Energies are from the Fermi level, and states are counted down to −12 eV, or −17 for Sc 3d. A shell may have gaps between its marks, so its centre is a mean and needn't be a level. Weight in a distant band can pull a mark far out, and the centre too.", "Densities of states are of both spins, and are converged to about 5%, except beside narrow peaks and in dips. Those at the Fermi level are averaged over about 0.1 eV, so beside a steep edge they take in its tail.", "The rest of the states lies in shells that aren't named, such as most elements' outer s, or in no orbital, as between the atoms. Most metals' empty p shells aren't projected on, so their neighbours' counts and shares take in part of that weight.", "The d shell of Sc is wide enough to take in part of the neighbours' states, so its weight in the filled states and at the Fermi level can be too high.", "These states are calculated without spin–orbit coupling, which would split Ir 5d.", "The remaining notes are on the crystal's structure and ground state.", "r²SCAN puts the magnetic metals Cr, Fe and Co too low in energy beside many of their compounds, so one that has been made can seem unstable, most of all where that element is among its competing phases.", "r²SCAN can give a metal moments that are too large, or that the real one lacks, and can choose the wrong order."], "caution": "The crystal's structure or ground state is in some doubt; see the notes after the results.", "structure": {"cell": {"a": 8.716, "b": 8.734, "c": 9.147}, "sites": [["Sc", "8l", 0, 0.1752, 0.2089], ["Sc", "8m", 0.324, 0, 0.2594], ["Sc", "8n", 0.3089, 0.2631, 0], ["Fe", "4e", 0.1321, 0, 0], ["Fe", "4g", 0, 0.3788, 0], ["Ir", "2b", 0, 0.5, 0.5], ["Ir", "2c", 0.5, 0.5, 0]], "relaxed_in": "r²SCAN", "starting_structure": "a calculated one from the Alexandria database"}, "values": {"filled_shells": {"Sc 3d": {"electrons_per_atom": 1.9, "centre_eV": -1.59, "lower_mark_eV": -3.4, "upper_mark_eV": -0.3}, "Fe 3d": {"electrons_per_atom": 6.9, "centre_eV": -2.31, "lower_mark_eV": -3.7, "upper_mark_eV": -0.9}, "Ir 5d": {"electrons_per_atom": 8.1, "centre_eV": -2.88, "lower_mark_eV": -3.5, "upper_mark_eV": -2.0}}, "states_at_the_fermi_level_per_eV_per_atom": 0.86, "mean_states_per_eV_per_atom_in_ranges_from_the_fermi_level": {"−1.5 to 0 eV": 0.85, "−0.3 to 0 eV": 0.7, "0 to 0.3 eV": 1.0, "0 to 1.5 eV": 1.12}, "shares_at_the_fermi_level_percent": {"Sc 3d": 62, "Fe 3d": 16, "Ir 5d": 2, "the rest": 20}, "states_at_the_fermi_level_per_eV_per_atom_of_its_element": {"Sc 3d": 0.8, "Fe 3d": 0.63, "Ir 5d": 0.13}}, "ground_state": {"method": "r²SCAN", "program": "our DFT code", "energy_above_hull_meV_per_atom": 99, "magnetic_order": "antiferromagnetic"}, "notes_on_the_results": {"notes": ["Within 1.5 eV of the Fermi level the density of states, per eV and atom and averaged over about 0.1 eV, is highest (1.73) at the upper end of that range. Within 1.5 eV of the Fermi level it is lowest (0.65) at −0.25 eV.", "The remaining notes are on the crystal's structure and ground state.", "In its magnetic order, a distortion strains the crystal by up to 0.6% and shifts atoms by up to 0.03 Å, which is averaged out in the structure that is given."]}, "run_times": {"this_property": ["Our DFT code, r²SCAN single point with density of states (36 atoms, 75 k-points, 486-point k-mesh for the density of states, spin-polarised): 8.5 min on 16 vCPUs (Intel Xeon)."]}}